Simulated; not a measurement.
{"formula": "Ba3Te4O11", "space_group": "P-1", "property": "Seebeck coefficient against doping and temperature", "of": {"carriers": "electrons"}, "method": {"name": "Boltzmann equation at a constant relaxation time, on HSE06's bands with spin–orbit coupling, as our own script fitted them to its levels and r²SCAN's", "program": "The DFT code and BoltzTraP2 26.3.1", "known_error": "In our only tests with gaps over 1 eV in r²SCAN, on three oxides and TiCoSb, whose gaps reach 2.2 eV, it fell short of all 14 measured coefficients, typically by a third. Our checks add no k-points between the lines that a note describes, so a value can occasionally be off by several times what they show, above all where many bands cross near an edge, as in a supercell."}, "notes": ["Each mass is that of one parabolic band with as many electrons and the same conductivity or Seebeck coefficient.", "The values without an axis are for grains of all orientations side by side. In so low a symmetry the axes are the conductivity's principal ones, which are found anew at each doping and temperature.", "While one sign of carrier conducts, the coefficient depends on how the relaxation time changes with energy, and not on its length. The second set of values has scattering in proportion to the density of states, which in doped crystals missed measurements by more, nearly always falling short, and sometimes had the wrong sign.", "The highest power factor is sought among the dopings of 10¹⁷ to 10²¹ per cm³ that give the coefficient the carriers' own sign, and leave the Fermi level within 0.5 eV of the gap.", "Doping only moves the Fermi level in the static crystal's bands, which is crude at 10²¹ per cm³. Phonon drag and polarons are left out, and whether the crystal can be so doped or so heated isn't calculated.", "The remaining notes are on the crystal's structure and ground state.", "The gap in r²SCAN is typically 20 to 30% too narrow, by our tests."], "values": {"net_doping_per_cm3": [1e+18, 1e+19, 1e+20, 1e+21], "seebeck_coefficient_microvolt_per_K": {"300 K": [-616, -418, -222, -41], "600 K": [-671, -473, -274, -72], "900 K": [-702, -503, -304, -105]}, "seebeck_coefficient_with_scattering_by_density_of_states_microvolt_per_K": {"300 K": [-576, -378, -182, -20], "600 K": [-649, -450, -253, -69], "900 K": [-690, -491, -293, -103]}, "seebeck_coefficient_by_axis_microvolt_per_K": {"best conducting": {"300 K": [-612, -414, -216, -33], "600 K": [-663, -465, -266, -75], "900 K": [-694, -496, -297, -102]}, "second": {"300 K": [-617, -418, -222, -41], "600 K": [-672, -473, -275, -62], "900 K": [-700, -502, -303, -100]}, "third": {"300 K": [-638, -441, -251, -66], "600 K": [-701, -503, -304, -93], "900 K": [-729, -531, -332, -126]}}, "conductivity_over_relaxation_time_1e18_per_ohm_m_s": {"300 K": [0.011, 0.11, 1.0, 5.7], "600 K": [0.0065, 0.064, 0.62, 4.1], "900 K": [0.0046, 0.045, 0.44, 3.2]}, "conductivity_over_relaxation_time_by_axis_1e18_per_ohm_m_s": {"best conducting": {"300 K": [0.016, 0.16, 1.5, 7.5], "600 K": [0.0089, 0.089, 0.84, 5.4], "900 K": [0.0061, 0.06, 0.58, 4.2]}, "second": {"300 K": [0.014, 0.14, 1.3, 7.3], "600 K": [0.0082, 0.082, 0.78, 5.1], "900 K": [0.0058, 0.057, 0.56, 4.0]}, "third": {"300 K": [0.0031, 0.031, 0.29, 2.3], "600 K": [0.0023, 0.023, 0.23, 1.7], "900 K": [0.0019, 0.019, 0.18, 1.5]}}, "fermi_level_above_the_conduction_band_bottom_eV": {"300 K": [-0.13, -0.07, -0.01, 0.09], "600 K": [-0.32, -0.2, -0.08, 0.07], "900 K": [-0.52, -0.35, -0.16, 0.05]}, "conductivity_mass_in_electron_masses": {"300 K": [2.6, 2.6, 2.7, 4.9], "600 K": [4.4, 4.4, 4.6, 7.0], "900 K": [6.2, 6.2, 6.4, 8.8]}, "seebeck_mass_in_electron_masses": {"300 K": [2.6, 2.6, 2.5, 1.4], "600 K": [2.0, 2.0, 1.9, 1.2], "900 K": [1.7, 1.7, 1.6, 1.3]}, "highest_power_factor_over_relaxation_time_1e10_W_per_m_K2_s": {"300 K": 5.3, "600 K": 5.5, "900 K": 5.4}, "doping_at_that_power_factor_per_cm3": {"300 K": 2e+20, "600 K": 2e+20, "900 K": 3e+20}, "seebeck_coefficient_at_that_power_factor_microvolt_per_K": {"300 K": -184, "600 K": -198, "900 K": -198}, "gap_of_these_bands_eV": 4.43}, "structure": {"cell": {"a": 7.948, "b": 9.518, "c": 10.079, "alpha": 97.93, "beta": 110.9, "gamma": 103.06}, "sites": [["Ba", "2i", 0.1416, 0.4089, 0.1767], ["Ba", "2i", 0.2839, 0.5432, 0.6269], ["Ba", "2i", 0.3097, 0.015, 0.1131], ["Te", "2i", 0.0497, 0.7596, 0.2829], ["Te", "2i", 0.0776, 0.8773, 0.7029], ["Te", "2i", 0.4391, 0.1935, 0.5387], ["Te", "2i", 0.4716, 0.3078, 0.943], ["O", "2i", 0.0039, 0.0573, 0.1535], ["O", "2i", 0.0581, 0.6771, 0.1082], ["O", "2i", 0.0657, 0.602, 0.3721], ["O", "2i", 0.1474, 0.2787, 0.4129], ["O", "2i", 0.2097, 0.7601, 0.8051], ["O", "2i", 0.264, 0.3518, 0.8104], ["O", "2i", 0.334, 0.8658, 0.3606], ["O", "2i", 0.4, 0.3156, 0.1], ["O", "2i", 0.405, 0.1023, 0.8787], ["O", "2i", 0.4612, 0.6075, 0.3608], ["O", "2i", 0.4817, 0.2069, 0.372]], "relaxed_in": "r²SCAN", "starting_structure": "a measured one from the Crystallography Open Database"}, "ground_state": {"method": "r²SCAN", "program": "dft", "energy_above_hull_meV_per_atom": 0, "magnetic_order": "none"}, "notes_on_the_results": {"notes": ["The bands are r²SCAN's, corrected by a fit to HSE06's own levels at 36 k-points. Near the edges the fit misses a point that is left out of it by about 2 meV, on average.", "The bands have a gap of 4.43 eV, against a gap of 3.67 eV in r²SCAN with spin–orbit coupling.", "Within 0.3 eV of their bottom, the conduction bands have minima at a point near k = (0, 0.31, −0.23) (2 valleys) and at the zone-boundary point k = (0.5, 0, 0) (one valley, 0.24 eV higher). Here k is in the reciprocal axes of the conventional cell. Valleys with a barrier of under 15 meV between them count as one. Where two bands cross, the interpolation can make the crossing look like a valley.", "The sums count the calculated bands' states within 1.2 eV of the band edges, with BoltzTraP2's limit on the Fermi function's argument (fd._FD_XMAX) set to 60. For the second set, our script finds the mean squared velocity at each energy in bins of 0.005 meV, on up to eight randomly shifted k-meshes.", "BoltzTraP2 interpolated the bands from 1,250 k-points that symmetry leaves distinct, and misses further points near the edges by about 1 meV. The crystal's lattice planes lie up to 9.1 Å apart, so each k-point near a band edge was put on a line of 16 across the zone, at right angles to those planes. As a check, the sums were repeated with lines of half as many, and with a Fourier series that is smoother from one line to the next, each time with other random shifts. That changes the given tables of Seebeck coefficients and conductivities by 3% or less, with a coefficient's size taken as at least 86 μV/K and at most 500."]}, "run_times": {"this_property": ["r²SCAN+SOC single point with band energies, 5 runs (36 atoms, 18 k-points): from 41 s (bands at 6 k-points) to 2.5 min (bands at 43 k-points) on 16 vCPUs (Intel Xeon), summing to 8.8 min.", "Gaussian-process model of a hybrid's correction to the bands, 3 runs: 1 to 2 s each on 4 vCPUs (AMD EPYC), summing to 5 s.", "HSE06+SOC single point with band energies, 5 runs (36 atoms, 8 k-points, bands at 6 k-points, light settings): 2.2 to 8.9 min each on 32 vCPUs, summing to 32 min.", "r²SCAN+SOC single point with band energies, 24 runs (36 atoms, 18 k-points): from 1.9 min to 8.3 min (both of those: bands at 48 k-points) on 16 vCPUs (Intel Xeon), summing to 1.9 h.", "BoltzTraP2, band interpolation and Boltzmann transport, 3 runs (36 atoms, 24 bands): from 23 s (626 irreducible k-points) to 31 s (1,250 irreducible k-points) on 4 vCPUs (AMD EPYC), summing to 81 s.", "BoltzTraP2, band interpolation and search for valleys (36 atoms, 24 bands, 99 irreducible k-points): 3 s on 4 vCPUs (AMD EPYC).", "Together these used 50 vCPU-hours."]}}